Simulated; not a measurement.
{"formula": "BiAl2SbO8", "space_group": "Cmmm", "property": "band gap under pressure", "method": {"name": "r²SCAN, from cells of slightly less and more volume with the shape and atoms relaxed, at 0 K", "program": "dft", "known_error": "In our tests of r²SCAN on nine mostly stiff crystals without moments, the gap's dE/d ln V was on average 1.0 eV from the measured one and its dE/dP 7 meV per GPa, though a soft crystal's error per GPa can be many times that."}, "notes": ["The slopes leave out spin–orbit coupling, which can change them.", "The remaining notes are on the crystal's structure and ground state.", "The gap in r²SCAN is typically 20 to 30% too narrow, by our tests."], "values": {"gap_slope_with_pressure_meV_per_GPa": 41.1, "gap_slope_with_log_volume_eV": -8.54, "least_direct_gap_slope_with_log_volume_eV": -8.54, "hydrostatic_bulk_modulus_GPa": 208}, "structure": {"cell": {"a": 6.374, "b": 6.487, "c": 6.188}, "sites": [["Bi", "2a", 0, 0, 0], ["Al", "4l", 0, 0.5, 0.2579], ["Sb", "2d", 0, 0, 0.5], ["O", "4g", 0.321, 0, 0], ["O", "4h", 0.309, 0, 0.5], ["O", "8n", 0, 0.2065, 0.2625]], "relaxed_in": "r²SCAN", "starting_structure": "a calculated one from the Alexandria database"}, "ground_state": {"method": "r²SCAN", "program": "dft", "energy_above_hull_meV_per_atom": 69, "band_gap_eV": 1.11, "band_gap_with_spin_orbit_eV": 1.15, "magnetic_order": "none"}, "notes_on_the_results": {"notes": ["With 2% less and more volume (steps of 0.02 in ln V), and the shape and atoms relaxed, the pressure changes by +4.36 and −3.95 GPa, which is a bulk modulus of 208 GPa. Each 1% of volume changes a by 0.33%, b by 0.45% and c by 0.22%.", "The r²SCAN gap changes by +174 meV when squeezed and by −168 meV when stretched, so dE/d ln V is −8.54 eV and dE/dP is 41.1 meV per GPa.", "The gap stays direct, so the least direct gap has nearly the same slope."]}, "run_times": {"this_property": ["r²SCAN relaxation in a fixed cell, 6 runs (12 atoms, 300 k-points): from 8 s (2 steps) to 13 s (3 steps) on 16 vCPUs, summing to 63 s.", "r²SCAN single point with band energies, 3 runs (12 atoms, bands at 58 k-points): from 8 s (72 k-points) to 9 s (192 k-points) on 4 vCPUs (Intel Xeon), summing to 25 s.", "Together these used 18 vCPU-minutes."]}}